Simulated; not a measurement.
{"fragment": "SiHCl3", "formula": "SiHCl3", "covered_by": "Co*, 6 in the cell, or 5.4 a nm²", "face": "CoSi₂(111)", "about": "Part of a network of reactions for the thermal atomic layer deposition of CoSi2 on itself. The slab was cut from the crystal at rev-vdW-DF2's lattice (a = 5.349 Å), and is 10.7 Å thick, with its lowest 50% of atoms held and Si outermost. In rev-vdW-DF2 it had the lowest surface energy of 18 endings of 9 low-index faces that aren't polar, each in its smallest cell, at chemical potentials midway between those of the film's equilibria with its two neighbouring solids. In rev-vdW-DF2's tests of this slab with Cl, CO and an adatom, a finer k-mesh than the energies' moved an energy of adsorption by up to 0.02 eV (1.6%), a wider cell (where the site was the same) by 0.01 eV (1.2%), and more held layers by 0.09 eV (7.5%), where the percentages are of those energies' mean size.", "method": "Plane-wave PAW DFT in our DFT code. rev-vdW-DF2 made the structures and vibrations, from starts that learned potentials proposed, and r²SCAN+rVV10, optB88-vdW and RPBE are single points on those structures. optB88-vdW is close kin to rev-vdW-DF2, so their agreement shows little. RPBE has no dispersion, so it binds large fragments too weakly, to the slab and to each other. A star marks what is adsorbed. Energies are electronic, with no zero-point energy unless they say so. PET-MAD ran with D3 dispersion. The slab is Co36Si72, with its lowest 54 atoms held, in a cell of 1.12 nm² by 30 Å, with a dipole correction. Its k-mesh is 2×2 shifted for structures and 3×3 shifted for energies, which are extrapolated from a Gaussian smearing of 0.2 eV. Each energy had a search for lower electronic states. rev-vdW-DF2's also tested for a magnet, and the other methods have spin only where it found one. But r²SCAN+rVV10, which favours magnets, was tried with spin on this layer in any case. In a bond or a structure the slab's atoms are marked (s) and the layer's (l), and z is from the slab's highest atom under the layer alone. Atoms count as bonded within 1.22 times the sum of their covalent radii plus 0.1 Å, and hollows of different stacking aren't told apart. Wavenumbers are with the slab held still, so by the reduced mass the stretch of a bond to one of its atoms is too low, by up to about half where that atom is much the lighter. The layer is held still too, so the stretch of a heavy atom's bond to one of its light atoms can be several times too low. The layer serves as the surface. Its atoms stay near their places in the lowest arrangement found in which all touch the slab, and none of the slab's moves by over about 1.8 Å. Each energy is taken against that layer alone. Whatever the equation names is added to the whole layer. Whether such a layer would form, or last at a process's temperature, isn't tested here.", "the_layer_alone_in_rev-vdW-DF2": {"copies_by_their_bonds": {"Co to 3 Co and 4 Si": 6}}, "known_errors": ["Against 9 binding energies of H, O and small molecules on Ru, Rh and Ir, derived from measurements, the mean absolute error was 0.33 eV (29% of the mean size) in rev-vdW-DF2, 0.49 (43%) in r²SCAN+rVV10, 0.33 (29%) in optB88-vdW and 0.29 (25%) in RPBE. In rev-vdW-DF2, all of them were too strong. RPBE's error is mostly that of NH₃ and two alkanes, which it binds too weakly or not at all. In rev-vdW-DF2, 7 differences between them of over 0.2 eV (0.61 on average) were 25% off, and 100% had the right sign. So rev-vdW-DF2 missed our pass mark (0.2 eV and 25%, with differences under 50% off and 85% right in sign). Trends between faces are barely tested. No measured case had a halogen, a precursor or a large ligand, or was on Mo or a compound.", "That check is of clean faces. Among spectators only two values were checked, water's binding among O on Ru and CO's barrier to burning among O on Rh (with 0.44 of a layer, against the measured 0.5), and the mean absolute error was 0.18 eV (20% of the mean size) in rev-vdW-DF2, 0.33 (37%) in r²SCAN+rVV10, 0.18 (21%) in optB88-vdW and 0.27 (30%) in RPBE. These are too few for a pass.", "A lower arrangement may exist. A fragment that is no step's reactant has seldom had such a start.", "Of 161 random states and tops on covered faces, a search twice as long from another seed found one lower by over 0.1 eV for 29 (18%), by 1.12 eV at most, and only a higher one for 25. It found one for 1 of the 2 that had none.", "In 14 random cases with no spin in the narrower cells, VASP's r²SCAN+rVV10 gave the saddles' heights over their two ends within 0.008 eV of this program's on average (1.0% of their mean size), and 0.04 eV at worst."], "search": "The learned potential PET-MAD relaxed 112 starts, and then 64 changes to the lowest. The starts brought the free molecule down onto the layer, so a lower form may lie behind a barrier. Another learned potential relaxed the lowest again, with more starts. DFT relaxed 5 of the proposed structures.", "reaction": "SiHCl3(g) → SiHCl3*", "its_energy_eV": {"covered": {"rev-vdW-DF2": -0.99, "r²SCAN+rVV10": -0.95, "optB88-vdW": -1.02, "RPBE": 0.17, "range": "1.19 eV, 152% of their mean size (0.07 eV without RPBE)", "signs": "differ, but only by RPBE's"}, "clean": {"rev-vdW-DF2": -0.39, "r²SCAN+rVV10": -0.41, "optB88-vdW": -0.5, "RPBE": 0.22}}, "rise_from_the_clean_face_eV": {"rev-vdW-DF2": -0.6, "r²SCAN+rVV10": -0.55, "optB88-vdW": -0.52, "RPBE": -0.05, "range": "0.55 eV, 128% of their mean size (0.08 eV without RPBE)", "signs": "agree"}, "in_rev-vdW-DF2": {"bonded": "Cl to 1 Co (×3)", "bonded_on_the_clean_face": "no bond to the slab", "bonds_to_the_slab_Å": {"Cl1–Co(l)": [2.37], "Cl4–Co(l)": [2.37], "Cl5–Co(l)": [2.37]}, "own_bonds_Å": {"Cl1–Si2": 2.07, "Si2–H3": 1.48, "Si2–Cl4": 2.07, "Si2–Cl5": 2.07}, "bader_charge_e": -0.06, "bader_charges_e": {"Cl1": -0.73, "Si2": 2.72, "H3": -0.6, "Cl4": -0.72, "Cl5": -0.73}, "work_function_eV": {"the_layer_alone": 4.79, "with_it": 3.78}, "wavenumbers_cm-1": "47 52 52 115 134 134 164 164 243 407 511 512 688 690 2207", "structure_Å": "Cl1 0.00 0.00 2.72; Si2 0.00 1.95 3.41; H3 0.00 1.95 4.89; Cl4 -1.69 2.93 2.72; Cl5 1.69 2.93 2.72; Co(l) 0.00 -0.19 0.36; Co(l) -1.85 3.02 0.36; Co(l) 1.85 3.02 0.36"}, "notes": ["SiHCl3* is bound differently on the clean face (no bond to the slab), so the two faces' values are of unlike states."], "doubts": ["Some of these results are doubtful; see the notes after them."], "notes_on_the_results": {"doubts": ["SiHCl3* has a moment in r²SCAN+rVV10 that differs from rev-vdW-DF2's by over 2 μB, so that energy may include the slab's own magnetism.", "On PET-MAD 49 of 112 starts of SiHCl3* broke up, so it may split as it lands. Its state is only the lowest that stayed whole.", "The layer alone has a moment in r²SCAN+rVV10 that differs from rev-vdW-DF2's by over 2 μB, so that energy may include the slab's own magnetism."]}, "run_times": ["a search for a fragment's layers with the learned potential PET-MAD (134 atoms): 1,951 s on 16 vCPUs (AMD EPYC).", "anneals by molecular dynamics, and relaxations with a learned potential, and not DFT (114 atoms): 98 s on one shared H100.", "relaxations with a learned potential, and not DFT, 2 runs (114 to 119 atoms): 1 to 21 s each on one shared H100.", "rev-vdW-DF2 relaxation of a slab in our DFT code, 9 runs (114 to 119 atoms): 121 to 582 s each on 16 vCPUs (AMD EPYC, Intel Xeon).", "rev-vdW-DF2 single point on a slab in our DFT code, with a search for lower electronic states, 4 runs (114 to 119 atoms): 42 to 898 s each on 16 vCPUs (AMD EPYC, Intel Xeon).", "a search for a fragment's poses with the learned potential PET-MAD (119 atoms): 1,264 s on 16 vCPUs (Intel Xeon).", "r²SCAN+rVV10 single point on a slab in our DFT code, with a search for lower electronic states, 2 runs (114 to 119 atoms): 181 to 591 s each on 16 vCPUs (AMD EPYC, Intel Xeon).", "optB88-vdW single point on a slab in our DFT code, with a search for lower electronic states, 2 runs (114 to 119 atoms): 117 to 183 s each on 16 vCPUs (Intel Xeon).", "RPBE single point on a slab in our DFT code, with a search for lower electronic states, 2 runs (114 to 119 atoms): 46 to 56 s each on 16 vCPUs (AMD EPYC).", "r²SCAN+rVV10 single point on a slab in our DFT code, with a search for lower electronic states, 2 runs (114 to 119 atoms): 336 to 613 s each on 32 vCPUs (AMD EPYC, Intel Xeon).", "rev-vdW-DF2 force constants of an adsorbate by finite differences in our DFT code (119 atoms): 693 s on 16 vCPUs (Intel Xeon)."]}